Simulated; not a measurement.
{"formula": "Ni5Zn2Al", "space_group": "I4/mmm", "property": "electric field gradients and quadrupole couplings", "method": {"name": "r²SCAN", "program": "our DFT code", "known_error": "In our tests on 74 crystals, 83 quadrupole couplings of various elements lay typically 10% from the measured ones, and within 25% four times in five, though small ones can be far off."}, "notes": ["The gradients are for atoms at rest. Vzz is the tensor's principal value of largest size. A coupling is the size of eQVzz/h, for the isotope's tabulated quadrupole moment Q (Stone, IAEA, INDC(NDS)-0833, 2021). A site's number counts its element's sites in the structure's order."], "caution": "Some of these results are doubtful; see the notes after them.", "values": {"sites": {"Ni1": {"Vzz_1e21_V_per_m2": -2.43, "asymmetry": 0.0, "isotope": "61Ni", "quadrupole_coupling_size_MHz": 9.52, "highest_NQR_line_MHz": 4.76}, "Ni2": {"Vzz_1e21_V_per_m2": -2.63, "asymmetry": 0.83, "isotope": "61Ni", "quadrupole_coupling_size_MHz": 10.3, "highest_NQR_line_MHz": 5.71}, "Zn": {"Vzz_1e21_V_per_m2": -1.06, "asymmetry": 0.0, "isotope": "67Zn", "quadrupole_coupling_size_MHz": 3.13, "highest_NQR_line_MHz": 0.94}, "Al": {"Vzz_1e21_V_per_m2": -0.09, "asymmetry": 0.0, "Vzz_axis": "along c", "isotope": "27Al", "quadrupole_coupling_size_MHz": 0.336, "highest_NQR_line_MHz": 0.101}}}, "structure": {"cell": {"a": 3.738, "c": 12.897}, "sites": [["Ni", "2a", 0, 0, 0], ["Ni", "8g", 0, 0.5, 0.1234], ["Zn", "4e", 0, 0, 0.2491], ["Al", "2b", 0, 0, 0.5]], "relaxed_in": "r²SCAN", "starting_structure": "a calculated one from the Alexandria database"}, "ground_state": {"method": "r²SCAN", "program": "our DFT code", "energy_above_hull_meV_per_atom": 30, "magnetic_order": "none"}, "notes_on_the_results": {"notes": ["By Löwdin's projections, Al's p orbital along the axis of Vzz holds 0.94 electrons, and the two across it 0.88 each on average. These counts move charge from anions to cations, so they compare only between sites with like neighbours, and to about 0.03 electron. In our tests an imbalance of under 0.2 electron followed the gradient poorly.", "The gradient at Ni1 and Ni2 is less sure than the known error says. In our repeats of gradients over 0.3 × 10²¹ V/m² that passed our other checks, our DFT code's and VASP's sizes differed by over a quarter at 17 of 48 sites of Ni and 12 of 44 of Ir, against 4% of all others.", "At Ni1, Ni2 and Zn, a coarser mesh of k-points may change the gradient by up to a quarter, or by 0.04 × 10²¹ V/m² where it is small.", "Where the asymmetry is near 1, Vzz's sign and axis say little."]}, "run_times": {"this_property": ["Our DFT code, r²SCAN single point with electric field gradients (8 atoms, 4,608 k-points): 13 s on 16 vCPUs (AMD EPYC).", "Our DFT code, r²SCAN single point with electric field gradients (8 atoms, 2,304 k-points): 37 s on 4 vCPUs (AMD EPYC).", "Our DFT code, r²SCAN single point (8 atoms, 1,125 k-points): 26 s on 4 vCPUs (AMD EPYC).", "Together these used 7.7 vCPU-minutes."]}}